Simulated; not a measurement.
{"formula": "CaGa2O4", "space_group": "P2_1/c", "property": "surface energy and band edges", "of": {"face": "(1 0 0)", "termination": "O, with Ca at 0.41 Å beneath it as cut"}, "method": {"name": "r²SCAN on a slab, with HSE06 for the band edges that are marked so", "program": "dft", "known_error": "In our tests on ten faces, ionisation energies were on average 0.4 eV off in HSE06 and 0.8 in r²SCAN, and up to 1.1 and 1.7 too low (MgO), and seven faces' affinities 0.3 and 0.4 eV off on average, and up to 0.9 and 1.2; the surface energy is untested."}, "notes": ["The band edges are the crystal's own, and leave out the face's states in the gap.", "The cut isn't flat, but goes round some atoms.", "The cut breaks 8.6 Ca–O (2.30 to 2.49 Å) and 4.3 Ga–O (1.83 Å) bonds per nm², for the two new faces together.", "The slab is bare and stoichiometric. A learned potential (PET-OMat) chose its cut and starting positions, from which r²SCAN relaxed it, with its middle held. A reconstruction may have been missed.", "The remaining notes are on the crystal's structure and ground state.", "The gap in r²SCAN is typically 20 to 30% too narrow, by our tests."], "caution": "Some of these results are doubtful; see the notes after them.", "values": {"surface_energy_J_per_m2": 1.0, "ionisation_energy_eV": 6.97, "electron_affinity_eV": 3.18, "ionisation_energy_hse06_eV": 7.8, "electron_affinity_hse06_eV": 2.91, "gap_at_face_eV": 3.1, "filled_surface_states_above_valence_top_eV": 0.69, "tensile_surface_stress_averaged_over_directions_N_per_m": -0.3, "outer_atoms_move_out_from_slab_middle_A": {"O": -0.42}}, "structure": {"cell": {"a": 7.967, "b": 8.807, "c": 10.588, "beta": 94.86}, "sites": [["Ca", "4e", -0.0009, 0.2127, 0.1297], ["Ca", "4e", 0.4615, 0.236, 0.1468], ["Ga", "4e", 0.1749, 0.554, 0.1392], ["Ga", "4e", 0.2356, 0.059, 0.3698], ["Ga", "4e", 0.2898, 0.6096, 0.6177], ["Ga", "4e", 0.3011, 0.0951, 0.8907], ["O", "4e", 0.029, 0.5285, 0.825], ["O", "4e", 0.1362, 0.7426, 0.0702], ["O", "4e", 0.2085, 0.0703, 0.044], ["O", "4e", 0.2317, 0.2454, 0.2856], ["O", "4e", 0.2753, 0.0848, 0.5411], ["O", "4e", 0.2752, 0.587, 0.303], ["O", "4e", 0.3723, 0.5633, 0.7819], ["O", "4e", 0.4871, 0.6639, 0.5525]], "relaxed_in": "r²SCAN", "starting_structure": "a measured one from the Crystallography Open Database", "slab": {"atoms": 168, "thickness_A": 23.8, "surface_cell": {"a": 8.81, "b": 10.59, "gamma": 90.0}}}, "ground_state": {"method": "r²SCAN", "program": "dft", "energy_above_hull_meV_per_atom": 1, "magnetic_order": "none"}, "notes_on_the_results": {"notes": ["Relaxing forms new Ga–O bonds of 1.90 Å in place of severed ones.", "It moves Ga atoms by up to 1.2 Å, so the values are of a face that has rearranged, and may no longer end as it was cut.", "The surface energy isn't converged with thickness: a thinner slab gives 1.16 J/m².", "The gap at the face isn't converged with thickness: a thinner slab's is at most 2.39 eV.", "The surface stress isn't converged with thickness: a thinner slab gives 0.2 N/m.", "Another cut of this face gives 1.23 J/m²."]}, "run_times": {"this_property": ["The learned potential PET-OMat, first guess at the structure, which DFT may not use (56 atoms): 16 s on 4 vCPUs (AMD EPYC).", "The learned potential PET-OMat, screening and relaxations of candidate slabs, 4 runs: from 2.5 min (at most 128 atoms, 1 face) to 17 min (at most 200 atoms, 5 faces) on 16 vCPUs, summing to 35 min.", "r²SCAN relaxation in a fixed cell, 10 runs (cell with vacuum): from 33 s (56 atoms, 6 k-points, 6 steps) to 5.3 min (168 atoms, 6 k-points, 9 steps) on 16 vCPUs, summing to 21 min.", "r²SCAN single point (112 atoms, 6 k-points, cell with vacuum): 4 s on one H100 GPU.", "r²SCAN single point, 2 runs (56 atoms): 49 s (24 k-points) and 74 s (4 k-points, cell with vacuum) on 4 vCPUs.", "r²SCAN single point, 15 runs: from 13 s (56 atoms, 18 k-points) to 2.6 min (112 atoms, 9 k-points, cell with vacuum) on 16 vCPUs, summing to 17 min.", "r²SCAN single point with band energies, 6 runs: from 9 s (56 atoms, 12 k-points, bands at 1 k-point) to 6.0 min (168 atoms, 6 k-points, bands at 14 k-points, cell with vacuum) on 16 vCPUs (Intel Xeon), summing to 23 min.", "r²SCAN single point with band energies (56 atoms, 8 k-points, bands at 1 k-point): 27 s on 4 vCPUs (Intel Xeon).", "HSE06 single point (56 atoms, 8 k-points): 26 s on 32 vCPUs (AMD EPYC).", "HSE06 single point, 4 runs (4 k-points, cell with vacuum): from 81 s (56 atoms) to 5.7 min (112 atoms) on 16 vCPUs (Intel Xeon), summing to 14 min.", "Together these used 30 vCPU-hours and 4 s of an H100.", "These runs were for 5 cuts of its faces together."]}}